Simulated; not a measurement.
{"formula": "Zr5Ru6Zn", "space_group": "Immm", "property": "relaxed structure and formation energy", "method": {"name": "r²SCAN", "program": "dft", "known_error": "On alloys and other crystals with few anions or none in our tests, it missed measured formation enthalpies by 0.05 eV per atom and volumes by 1.5% on average. Its competing phases and elements may have used any of our builds. Put on one zero, their energies agreed within 0.13 meV per atom in nine of ten, but about one magnetic run in fifty ended in another state."}, "notes": ["A learned potential took the relaxation's first steps, and DFT finished it. No distortion of lower symmetry was looked for, except any that an order of spins or orbitals brings, so the crystal may be unstable against one.", "The hull is built from a list of measured and predicted phases of these elements, in the same method. Most of those were relaxed by a learned potential and then loosely by DFT, which in a few left the potential's cell as it was.", "In our tests the cohesive energies of 22 transition metals missed by 0.4 eV per atom on average, and a compound carries its elements' errors in proportion.", "The states at the Fermi level are averaged over about 0.1 eV.", "A label such as Zr1 counts that element's sites, in the structure's order.", "The formation energy is relative to ω-Zr (lower in r²SCAN than its usual form), hcp Ru and hcp Zn.", "Our list of phases has no other structure of this formula, so none was compared."], "structure": {"cell": {"a": 4.538, "b": 6.471, "c": 13.599}, "sites": [["Zr", "2a", 0, 0, 0], ["Zr", "4i", 0, 0, 0.3453], ["Zr", "4j", 0.5, 0, 0.1699], ["Ru", "4h", 0, 0.2581, 0.5], ["Ru", "8l", 0, 0.2479, 0.1675], ["Zn", "2d", 0.5, 0, 0.5]], "relaxed_in": "r²SCAN", "before_relaxation": {"source": "a guess, made by putting other elements into another crystal's structure, and relaxing or resizing it with learned potentials", "space_group": "Immm", "cell": {"a": 4.544, "b": 6.45, "c": 13.652}, "sites": [["Zr", "2a", 0, 0, 0], ["Zr", "4i", 0, 0, 0.3457], ["Zr", "4j", 0.5, 0, 0.1698], ["Ru", "4h", 0, 0.2551, 0.5], ["Ru", "8l", 0, 0.2492, 0.1664], ["Zn", "2d", 0.5, 0, 0.5]]}}, "values": {"formation_energy_eV_per_atom": -0.63, "energy_above_hull_meV_per_atom": 0, "cohesive_energy_eV_per_atom": 6.27, "band_gap_eV": 0.0, "states_at_fermi_level_per_eV_per_atom": 0.36, "unenhanced_sommerfeld_coefficient_mJ_per_K2_per_mol_of_atoms": 0.85, "density_g_per_cm3": 9.38, "volume_Å3_per_atom": 16.64, "magnetic_order": "none", "dimensions_of_bonding": 3, "is_polar": false, "nearest_neighbours_Å": {"Zr–Ru": 2.69, "Ru–Zn": 2.8}, "neighbours": {"Zr1": "8 Ru (4 at 2.76 and 4 at 2.79 Å), 2 Zn at 3.24 Å and 4 Zr at 3.24 Å", "Zr2": "8 Ru (2 at 2.69, 4 at 2.80 and 2 at 2.90 Å), 2 Zn at 3.09 Å and 4 Zr (2 at 3.24 and 2 at 3.29 Å)", "Zr3": "8 Ru (2 at 2.75, 4 at 2.78 and 2 at 2.79 Å) and 6 Zr (4 at 3.24 and 2 at 3.29 Å)", "Ru1": "6 Zr (2 at 2.69, 2 at 2.76 and 2 at 2.79 Å), 2 Zn at 2.82 Å and 5 Ru (1 at 3.13 and 4 at 3.22 Å)", "Ru2": "7 Zr at 2.75 to 2.90 Å, 1 Zn at 2.80 Å and 6 Ru at 3.19 to 3.26 Å", "Zn": "8 Ru (4 at 2.80 and 4 at 2.82 Å) and 6 Zr (4 at 3.09 and 2 at 3.24 Å)"}, "lowest_mixture_of_other_formulas": [{"formula": "Zr3Ru4Zn", "space_group": "R-3m", "share_of_atoms": 0.667, "formation_energy_eV_per_atom": -0.577, "structure_is_by_analogy": true}, {"formula": "ZrRu", "space_group": "Pm-3m", "share_of_atoms": 0.333, "formation_energy_eV_per_atom": -0.72, "structure_is_from": "the Materials Project"}], "energy_above_that_mixture_meV_per_atom": -6}, "notes_on_the_results": {"notes": ["The relaxed crystal is itself among the listed phases, one built by analogy with a form of MgZr₅Ru₆.", "No lower state came from starting with parallel spins."]}, "run_times": {"relaxation_and_ground_state": ["The learned potential PET-MAD, first guess at the structure, which DFT may not use (12 atoms): 8 s on 4 vCPUs (AMD EPYC).", "r²SCAN single point, 4 runs (12 atoms): from 15 s (160 k-points, light settings) to 26 s (160 k-points, spin-polarised, light settings) on 4 vCPUs (AMD EPYC), summing to 83 s.", "r²SCAN single point (12 atoms, 480 k-points): 11 s on 16 vCPUs (AMD EPYC).", "r²SCAN relaxation (12 atoms, 192 k-points, 5 steps): 11 s on 16 vCPUs (AMD EPYC).", "r²SCAN single point with band energies (12 atoms, 240 k-points, bands at 193 k-points): 12 s on 16 vCPUs (AMD EPYC).", "Together these used 15 vCPU-minutes."]}}